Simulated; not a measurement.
{"material": "amorphous HfO₂ on GaN", "family": "amorphous insulators on GaN and silicon carbide", "design": {"channel": "GaN", "host": "Hf", "guest": null, "share": 0.5, "nitrogen": 0}, "what": "one periodic stack of amorphous HfO₂ and GaN(0001), with two interfaces", "formula": "Ga120Hf35H18N120O79", "method": "Quenched from the melt with the learned potential PET-MAD, and partly relaxed in r²SCAN with the channel's inner planes held. The barriers use this stack's line-up, HSE06 edges for the channel, and dielectric-dependent PBE0 edges for the vibrating glass. The channel is two mirrored halves, whose backs are capped with hydrogen and face each other across a gap.", "check_against_measurements": {"summary": "Barriers for holes were compared with 18 photoemission values from three groups, mostly of simple oxides on GaN. A change of insulator within one group's values was 0.63 eV off, against 1.03 eV for predicting no change, but among the metal oxides alone it was hardly better than predicting no change. Barriers for electrons failed the same check (1.6 eV off, no better than no change), and oxynitrides, the interface's own dipole and the other properties are unchecked.", "properties": {"barrier for holes": {"bar": "missed, with an error in a change of 0.63 eV, where 0.5 was allowed and predicting no change gives 1.03", "least_change_taken_as_resolved": "0.65 eV"}}, "failed": {"barrier for electrons": "an error in a change of 1.63 eV, against a bar of 0.50 and 1.60 for predicting no change"}}, "caveats": ["The hybrid's gaps of these glasses can miss those of real films by about 2 eV either way. Silica's is 9.9 eV against a measured 8.9 (Afanas'ev and Stesmans, 2000), and MgO's barriers on GaN are 2.3 eV for holes and 0.1 for electrons, against a measured 1.2 and 2.8 (Supardan and colleagues, 2019)."], "caution": "Some of these results are doubtful; see the notes after them.", "against_photoemission": "In this design's mean, the barrier for holes is 0.26 eV above the median of 2 series of measurements (whose values span 1.3 eV).", "quench_ps": 13.8, "barriers_ev": {"electrons": 2.567, "holes": 0.515}, "r2scan_gap_at_one_k_point_ev": 2.048, "largest_force_left_ev_angstrom": 0.048, "structure_from_learned_potential": {"lattice_angstrom": [[9.567, 5.524, 0.0], [-9.567, 5.524, 0.0], [0.0, 0.0, 45.073]], "sites_fractional": [["Ga", 0.0061, 0.5038, 0.6239], ["Ga", 0.1725, 0.835, 0.6231], ["Ga", 0.0025, 0.0068, 0.623], ["Ga", 0.1708, 0.3349, 0.6153], ["Ga", 0.3404, 0.6746, 0.6202], ["Ga", 0.3454, 0.17, 0.6273], ["Ga", 0.5039, 0.5013, 0.6226], ["Ga", 0.6697, 0.8377, 0.6205], ["Ga", 0.5049, 0.0025, 0.6236], ["Ga", 0.6685, 0.3369, 0.6216], ["Ga", 0.8374, 0.6701, 0.6157], ["Ga", 0.8329, 0.1678, 0.6239], ["N", 0.1683, 0.6663, 0.6076], ["N", 0.3367, 0.0041, 0.6094], ["N", 0.1774, 0.1696, 0.6098], ["N", 0.3381, 0.5032, 0.6078], ["N", 0.5054, 0.8394, 0.6067], ["N", 0.5011, 0.3348, 0.6085], ["N", 0.6692, 0.6677, 0.6074], ["N", 0.8359, 0.0056, 0.6075], ["N", 0.6692, 0.1708, 0.6081], ["N", 0.8403, 0.5037, 0.6081], ["N", 0.0049, 0.839, 0.6091], ["N", 0.0027, 0.3353, 0.6089], ["Ga", 0.1664, 0.6666, 0.5647], ["Ga", 0.3346, 0.0014, 0.5659], ["Ga", 0.1691, 0.1654, 0.5649], ["Ga", 0.3354, 0.5019, 0.5639], ["Ga", 0.5008, 0.8352, 0.5642], ["Ga", 0.4991, 0.3324, 0.5653], ["Ga", 0.6658, 0.6666, 0.5638], ["Ga", 0.8336, 0.0014, 0.5647], ["Ga", 0.6664, 0.1662, 0.5652], ["Ga", 0.834, 0.4988, 0.5641], ["Ga", 0.0024, 0.8356, 0.5645], ["Ga", 0.9984, 0.3332, 0.5645], ["N", 0.0, 0.5, 0.5507], ["N", 0.1667, 0.8333, 0.5507], ["N", 0.0, 0.0, 0.5507], ["N", 0.1667, 0.3333, 0.5507], ["N", 0.3333, 0.6667, 0.5507], ["N", 0.3333, 0.1667, 0.5507], ["N", 0.5, 0.5, 0.5507], ["N", 0.6667, 0.8333, 0.5507], ["N", 0.5, 0.0, 0.5507], ["N", 0.6667, 0.3333, 0.5507], ["N", 0.8333, 0.6667, 0.5507], ["N", 0.8333, 0.1667, 0.5507], ["Ga", 0.0, 0.5, 0.5073], ["Ga", 0.1667, 0.8333, 0.5073], ["Ga", 0.0, 0.0, 0.5073], ["Ga", 0.1667, 0.3333, 0.5073], ["Ga", 0.3333, 0.6667, 0.5073], ["Ga", 0.3333, 0.1667, 0.5073], ["Ga", 0.5, 0.5, 0.5073], ["Ga", 0.6667, 0.8333, 0.5073], ["Ga", 0.5, 0.0, 0.5073], ["Ga", 0.6667, 0.3333, 0.5073], ["Ga", 0.8333, 0.6667, 0.5073], ["Ga", 0.8333, 0.1667, 0.5073], ["N", 0.1667, 0.6667, 0.493], ["N", 0.3333, 1.0, 0.493], ["N", 0.1667, 0.1667, 0.493], ["N", 0.3333, 0.5, 0.493], ["N", 0.5, 0.8333, 0.493], ["N", 0.5, 0.3333, 0.493], ["N", 0.6667, 0.6667, 0.493], ["N", 0.8333, 1.0, 0.493], ["N", 0.6667, 0.1667, 0.493], ["N", 0.8333, 0.5, 0.493], ["N", 0.0, 0.8333, 0.493], ["N", 1.0, 0.3333, 0.493], ["Ga", 0.1667, 0.6667, 0.4496], ["Ga", 0.3333, 1.0, 0.4496], ["Ga", 0.1667, 0.1667, 0.4496], ["Ga", 0.3333, 0.5, 0.4496], ["Ga", 0.5, 0.8333, 0.4496], ["Ga", 0.5, 0.3333, 0.4496], ["Ga", 0.6667, 0.6667, 0.4496], ["Ga", 0.8333, 1.0, 0.4496], ["Ga", 0.6667, 0.1667, 0.4496], ["Ga", 0.8333, 0.5, 0.4496], ["Ga", 0.0, 0.8333, 0.4496], ["Ga", 1.0, 0.3333, 0.4496], ["N", 0.0, 0.5, 0.4354], ["N", 0.1667, 0.8333, 0.4354], ["N", 0.0, 0.0, 0.4354], ["N", 0.1667, 0.3333, 0.4354], ["N", 0.3333, 0.6667, 0.4354], ["N", 0.3333, 0.1667, 0.4354], ["N", 0.5, 0.5, 0.4354], ["N", 0.6667, 0.8333, 0.4354], ["N", 0.5, 0.0, 0.4354], ["N", 0.6667, 0.3333, 0.4354], ["N", 0.8333, 0.6667, 0.4354], ["N", 0.8333, 0.1667, 0.4354], ["Ga", 0.0, 0.5, 0.392], ["Ga", 0.1667, 0.8333, 0.392], ["Ga", 0.0, 0.0, 0.392], ["Ga", 0.1667, 0.3333, 0.392], ["Ga", 0.3333, 0.6667, 0.392], ["Ga", 0.3333, 0.1667, 0.392], ["Ga", 0.5, 0.5, 0.392], ["Ga", 0.6667, 0.8333, 0.392], ["Ga", 0.5, 0.0, 0.392], ["Ga", 0.6667, 0.3333, 0.392], ["Ga", 0.8333, 0.6667, 0.392], ["Ga", 0.8333, 0.1667, 0.392], ["N", 0.1667, 0.6667, 0.3778], ["N", 0.3333, 1.0, 0.3778], ["N", 0.1667, 0.1667, 0.3778], ["N", 0.3333, 0.5, 0.3778], ["N", 0.5, 0.8333, 0.3778], ["N", 0.5, 0.3333, 0.3778], ["N", 0.6667, 0.6667, 0.3778], ["N", 0.8333, 1.0, 0.3778], ["N", 0.6667, 0.1667, 0.3778], ["N", 0.8333, 0.5, 0.3778], ["N", 0.0, 0.8333, 0.3778], ["N", 1.0, 0.3333, 0.3778], ["H", 0.3333, 1.0, 0.3552], ["H", 0.1667, 0.1667, 0.3552], ["H", 0.3333, 0.5, 0.3552], ["H", 0.5, 0.8333, 0.3552], ["H", 0.6667, 0.6667, 0.3552], ["H", 0.6667, 0.1667, 0.3552], ["H", 0.8333, 0.5, 0.3552], ["H", 0.0, 0.8333, 0.3552], ["H", 1.0, 0.3333, 0.3552], ["Ga", 0.9965, 0.5034, 0.001], ["Ga", 0.1642, 0.8295, 0.0015], ["Ga", 0.9926, 0.9945, 0.9999], ["Ga", 0.1637, 0.3302, 0.0031], ["Ga", 0.3317, 0.6661, 0.0017], ["Ga", 0.3285, 0.1631, 0.0008], ["Ga", 0.4998, 0.4959, 0.0008], ["Ga", 0.662, 0.8264, 0.0013], ["Ga", 0.4995, 0.0014, 0.9998], ["Ga", 0.6669, 0.3367, 0.9995], ["Ga", 0.8315, 0.6658, 0.9985], ["Ga", 0.8261, 0.165, 0.9983], ["N", 0.1652, 0.6635, 0.0154], ["N", 0.3332, 0.9985, 0.0146], ["N", 0.1599, 0.1608, 0.0147], ["N", 0.3316, 0.4982, 0.0151], ["N", 0.4987, 0.8346, 0.0144], ["N", 0.4966, 0.3278, 0.0144], ["N", 0.6656, 0.6625, 0.0148], ["N", 0.8284, 0.9993, 0.0134], ["N", 0.6638, 0.1674, 0.0138], ["N", 0.8305, 0.502, 0.0148], ["N", 0.9968, 0.8317, 0.014], ["N", 0.9949, 0.3317, 0.0137], ["Ga", 0.1666, 0.6661, 0.0582], ["Ga", 0.3339, 1.0, 0.0577], ["Ga", 0.1658, 0.1652, 0.058], ["Ga", 0.3337, 0.5001, 0.0581], ["Ga", 0.5001, 0.8341, 0.0578], ["Ga", 0.4999, 0.3323, 0.0575], ["Ga", 0.667, 0.6658, 0.0577], ["Ga", 0.833, 0.0006, 0.0572], ["Ga", 0.6666, 0.1671, 0.0572], ["Ga", 0.8328, 0.5006, 0.0576], ["Ga", 0.9991, 0.8328, 0.0574], ["Ga", 0.9986, 0.333, 0.0574], ["N", 0.0, 0.5, 0.0718], ["N", 0.1667, 0.8333, 0.0718], ["N", 0.0, 0.0, 0.0718], ["N", 0.1667, 0.3333, 0.0718], ["N", 0.3333, 0.6667, 0.0718], ["N", 0.3333, 0.1667, 0.0718], ["N", 0.5, 0.5, 0.0718], ["N", 0.6667, 0.8333, 0.0718], ["N", 0.5, 0.0, 0.0718], ["N", 0.6667, 0.3333, 0.0718], ["N", 0.8333, 0.6667, 0.0718], ["N", 0.8333, 0.1667, 0.0718], ["Ga", 0.0, 0.5, 0.1152], ["Ga", 0.1667, 0.8333, 0.1152], ["Ga", 0.0, 0.0, 0.1152], ["Ga", 0.1667, 0.3333, 0.1152], ["Ga", 0.3333, 0.6667, 0.1152], ["Ga", 0.3333, 0.1667, 0.1152], ["Ga", 0.5, 0.5, 0.1152], ["Ga", 0.6667, 0.8333, 0.1152], ["Ga", 0.5, 0.0, 0.1152], ["Ga", 0.6667, 0.3333, 0.1152], ["Ga", 0.8333, 0.6667, 0.1152], ["Ga", 0.8333, 0.1667, 0.1152], ["N", 0.1667, 0.6667, 0.1294], ["N", 0.3333, 1.0, 0.1294], ["N", 0.1667, 0.1667, 0.1294], ["N", 0.3333, 0.5, 0.1294], ["N", 0.5, 0.8333, 0.1294], ["N", 0.5, 0.3333, 0.1294], ["N", 0.6667, 0.6667, 0.1294], ["N", 0.8333, 1.0, 0.1294], ["N", 0.6667, 0.1667, 0.1294], ["N", 0.8333, 0.5, 0.1294], ["N", 0.0, 0.8333, 0.1294], ["N", 1.0, 0.3333, 0.1294], ["Ga", 0.1667, 0.6667, 0.1729], ["Ga", 0.3333, 1.0, 0.1729], ["Ga", 0.1667, 0.1667, 0.1729], ["Ga", 0.3333, 0.5, 0.1729], ["Ga", 0.5, 0.8333, 0.1729], ["Ga", 0.5, 0.3333, 0.1729], ["Ga", 0.6667, 0.6667, 0.1729], ["Ga", 0.8333, 1.0, 0.1729], ["Ga", 0.6667, 0.1667, 0.1729], ["Ga", 0.8333, 0.5, 0.1729], ["Ga", 0.0, 0.8333, 0.1729], ["Ga", 1.0, 0.3333, 0.1729], ["N", 0.0, 0.5, 0.1871], ["N", 0.1667, 0.8333, 0.1871], ["N", 0.0, 0.0, 0.1871], ["N", 0.1667, 0.3333, 0.1871], ["N", 0.3333, 0.6667, 0.1871], ["N", 0.3333, 0.1667, 0.1871], ["N", 0.5, 0.5, 0.1871], ["N", 0.6667, 0.8333, 0.1871], ["N", 0.5, 0.0, 0.1871], ["N", 0.6667, 0.3333, 0.1871], ["N", 0.8333, 0.6667, 0.1871], ["N", 0.8333, 0.1667, 0.1871], ["Ga", 0.0, 0.5, 0.2305], ["Ga", 0.1667, 0.8333, 0.2305], ["Ga", 0.0, 0.0, 0.2305], ["Ga", 0.1667, 0.3333, 0.2305], ["Ga", 0.3333, 0.6667, 0.2305], ["Ga", 0.3333, 0.1667, 0.2305], ["Ga", 0.5, 0.5, 0.2305], ["Ga", 0.6667, 0.8333, 0.2305], ["Ga", 0.5, 0.0, 0.2305], ["Ga", 0.6667, 0.3333, 0.2305], ["Ga", 0.8333, 0.6667, 0.2305], ["Ga", 0.8333, 0.1667, 0.2305], ["N", 0.1667, 0.6667, 0.2447], ["N", 0.3333, 1.0, 0.2447], ["N", 0.1667, 0.1667, 0.2447], ["N", 0.3333, 0.5, 0.2447], ["N", 0.5, 0.8333, 0.2447], ["N", 0.5, 0.3333, 0.2447], ["N", 0.6667, 0.6667, 0.2447], ["N", 0.8333, 1.0, 0.2447], ["N", 0.6667, 0.1667, 0.2447], ["N", 0.8333, 0.5, 0.2447], ["N", 0.0, 0.8333, 0.2447], ["N", 1.0, 0.3333, 0.2447], ["H", 0.3333, 1.0, 0.2673], ["H", 0.1667, 0.1667, 0.2673], ["H", 0.3333, 0.5, 0.2673], ["H", 0.5, 0.8333, 0.2673], ["H", 0.6667, 0.6667, 0.2673], ["H", 0.6667, 0.1667, 0.2673], ["H", 0.8333, 0.5, 0.2673], ["H", 0.0, 0.8333, 0.2673], ["H", 1.0, 0.3333, 0.2673], ["Hf", 0.1379, 0.1329, 0.9334], ["O", 0.4974, 0.8506, 0.8635], ["O", 0.6031, 0.2234, 0.7106], ["O", 0.3101, 0.7901, 0.7791], ["Hf", 0.5082, 0.8325, 0.9337], ["O", 0.5059, 0.5062, 0.6633], ["O", 0.3883, 0.1846, 0.6689], ["O", 0.8649, 0.7753, 0.6956], ["Hf", 0.2947, 0.966, 0.9353], ["Hf", 0.8205, 0.3413, 0.6862], ["Hf", 0.4583, 0.6477, 0.864], ["O", 0.0983, 0.9415, 0.7395], ["O", 0.8877, 0.4084, 0.7827], ["Hf", 0.6498, 0.6367, 0.7859], ["Hf", 0.5408, 0.3847, 0.6948], ["O", 0.1058, 0.3657, 0.8049], ["O", 0.7518, 0.6166, 0.8205], ["O", 0.4054, 0.1653, 0.8553], ["Hf", 0.5082, 0.6806, 0.6894], ["O", 0.2413, 0.8855, 0.8565], ["O", 0.99, 0.0366, 0.6614], ["O", 0.4668, 0.6533, 0.9099], ["O", 0.164, 0.1924, 0.8528], ["O", 0.03, 0.6405, 0.9039], ["Hf", 0.7294, 0.3528, 0.7521], ["O", 0.893, 0.9331, 0.8904], ["O", 0.6615, 0.1144, 0.8881], ["O", 0.8184, 0.1888, 0.9573], ["O", 0.6838, 0.3759, 0.6615], ["O", 0.6508, 0.8026, 0.9608], ["O", 0.8353, 0.6781, 0.9573], ["O", 0.6984, 0.9328, 0.9155], ["Hf", 0.1946, 0.6731, 0.6872], ["O", 0.1558, 0.2648, 0.7469], ["O", 0.6512, 0.3956, 0.903], ["O", 0.8917, 0.1293, 0.7819], ["O", 0.5336, 0.5464, 0.7167], ["O", 0.7703, 0.7626, 0.7515], ["O", 0.1599, 0.3253, 0.9613], ["Hf", 0.3364, 0.4517, 0.739], ["O", 0.3818, 0.287, 0.7272], ["Hf", 0.1987, 0.8248, 0.7486], ["Hf", 0.6583, 0.218, 0.928], ["Hf", 0.2522, 0.5936, 0.7996], ["O", 0.3645, 0.0373, 0.7431], ["O", 0.237, 0.5591, 0.8591], ["O", 0.2866, 0.1269, 0.9607], ["Hf", 0.1285, 0.6792, 0.8655], ["O", 0.7968, 0.6788, 0.9023], ["O", 0.668, 0.8227, 0.6606], ["O", 0.3558, 0.6827, 0.6601], ["Hf", 0.6124, 0.898, 0.8233], ["O", 0.4449, 0.5222, 0.776], ["O", 0.3122, 0.5733, 0.7083], ["Hf", 0.0111, 0.318, 0.7621], ["O", 0.8545, 0.3565, 0.9125], ["O", 0.8895, 0.0533, 0.725], ["O", 0.1777, 0.8211, 0.9621], ["Hf", 0.997, 0.3555, 0.939], ["O", 0.4572, 0.1395, 0.9101], ["Hf", 0.8442, 0.7627, 0.8591], ["Hf", 0.8332, 0.0831, 0.8843], ["O", 0.1913, 0.5129, 0.7586], ["O", 0.9683, 0.9848, 0.9573], ["O", 0.7188, 0.8364, 0.7966], ["O", 0.8031, 0.0333, 0.8408], ["O", 0.0095, 0.724, 0.7731], ["O", 0.1802, 0.8123, 0.6624], ["O", 0.7528, 0.4827, 0.7138], ["Hf", 0.8481, 0.5458, 0.9253], ["O", 0.5999, 0.9629, 0.7768], ["O", 0.369, 0.8664, 0.9085], ["O", 0.0134, 0.1981, 0.9109], ["O", 0.1405, 0.1289, 0.7976], ["O", 0.8786, 0.3221, 0.7285], ["O", 0.3246, 0.8421, 0.7114], ["Hf", 0.749, 0.9392, 0.7552], ["O", 0.1715, 0.4671, 0.9134], ["O", 0.6299, 0.8432, 0.7166], ["O", 0.5238, 0.0284, 0.8268], ["O", 0.6589, 0.7507, 0.853], ["Hf", 0.4645, 0.0308, 0.7844], ["O", 0.0591, 0.668, 0.7201], ["Hf", 0.3436, 0.4967, 0.9394], ["O", 0.2995, 0.3112, 0.9116], ["Hf", 0.4595, 0.3109, 0.8866], ["O", 0.6832, 0.3572, 0.9589], ["O", 0.5782, 0.2312, 0.7776], ["O", 0.8244, 0.1943, 0.6638], ["Hf", 0.8819, 0.6855, 0.7315], ["O", 0.9445, 0.6471, 0.8504], ["Hf", 0.8381, 0.935, 0.6894], ["Hf", 0.9148, 0.5863, 0.8044], ["O", 0.5065, 0.0068, 0.9568], ["O", 0.48, 0.474, 0.9611], ["Hf", 0.8092, 0.8313, 0.931], ["O", 0.3572, 0.6675, 0.9606], ["O", 0.9985, 0.9151, 0.8363], ["O", 0.4098, 0.445, 0.8648], ["O", 0.9809, 0.2693, 0.8594], ["Hf", 0.0043, 0.1686, 0.8211], ["Hf", 0.2014, 0.0425, 0.834], ["Hf", 0.2256, 0.12, 0.7575], ["O", 0.4459, 0.6886, 0.8179], ["Hf", 0.4564, 0.009, 0.8709], ["O", 0.0044, 0.4983, 0.666], ["Hf", 0.1728, 0.3566, 0.8767], ["Hf", 0.4253, 0.0502, 0.6956], ["O", 0.1663, 0.0012, 0.9108], ["O", 0.9847, 0.5067, 0.9602], ["O", 0.278, 0.0181, 0.7945], ["O", 0.5109, 0.0056, 0.6637], ["O", 0.7481, 0.5328, 0.7679], ["O", 0.1069, 0.6192, 0.8192]]}, "structure_after_r2scan": {"lattice_angstrom": [[9.567, 5.524, 0.0], [-9.567, 5.524, 0.0], [0.0, 0.0, 45.073]], "sites_fractional": [["Ga", 0.0054, 0.5017, 0.6242], ["Ga", 0.1723, 0.833, 0.6238], ["Ga", 0.0017, 0.0049, 0.6233], ["Ga", 0.1699, 0.3329, 0.6161], ["Ga", 0.3395, 0.6722, 0.6203], ["Ga", 0.3446, 0.1675, 0.6273], ["Ga", 0.5031, 0.4986, 0.6227], ["Ga", 0.6687, 0.8351, 0.6207], ["Ga", 0.5041, 0.0001, 0.6238], ["Ga", 0.6676, 0.3345, 0.6218], ["Ga", 0.8365, 0.668, 0.6168], ["Ga", 0.832, 0.1654, 0.624], ["N", 0.1676, 0.6646, 0.6077], ["N", 0.3362, 0.0018, 0.6093], ["N", 0.1765, 0.168, 0.6096], ["N", 0.3373, 0.5008, 0.6078], ["N", 0.5047, 0.8372, 0.6067], ["N", 0.5006, 0.3326, 0.6084], ["N", 0.6686, 0.6653, 0.6074], ["N", 0.8351, 0.0033, 0.6075], ["N", 0.6685, 0.1688, 0.6081], ["N", 0.8398, 0.5021, 0.6082], ["N", 0.0043, 0.8369, 0.6093], ["N", 0.002, 0.3333, 0.6089], ["Ga", 0.1662, 0.6664, 0.565], ["Ga", 0.3345, 0.001, 0.5661], ["Ga", 0.1691, 0.1653, 0.5652], ["Ga", 0.3351, 0.5014, 0.5642], ["Ga", 0.5008, 0.8352, 0.5644], ["Ga", 0.4991, 0.3321, 0.5654], ["Ga", 0.6659, 0.6665, 0.5641], ["Ga", 0.8334, 0.0011, 0.565], ["Ga", 0.6663, 0.166, 0.5654], ["Ga", 0.8341, 0.4989, 0.5645], ["Ga", 0.0023, 0.8352, 0.565], ["Ga", 0.9983, 0.3331, 0.5648], ["N", 0.0, 0.5, 0.5507], ["N", 0.1667, 0.8333, 0.5507], ["N", 0.0, 0.0, 0.5507], ["N", 0.1667, 0.3333, 0.5507], ["N", 0.3333, 0.6667, 0.5507], ["N", 0.3333, 0.1667, 0.5507], ["N", 0.5, 0.5, 0.5507], ["N", 0.6667, 0.8333, 0.5507], ["N", 0.5, 0.0, 0.5507], ["N", 0.6667, 0.3333, 0.5507], ["N", 0.8333, 0.6667, 0.5507], ["N", 0.8333, 0.1667, 0.5507], ["Ga", 0.0, 0.5, 0.5073], ["Ga", 0.1667, 0.8333, 0.5073], ["Ga", 0.0, 0.0, 0.5073], ["Ga", 0.1667, 0.3333, 0.5073], ["Ga", 0.3333, 0.6667, 0.5073], ["Ga", 0.3333, 0.1667, 0.5073], ["Ga", 0.5, 0.5, 0.5073], ["Ga", 0.6667, 0.8333, 0.5073], ["Ga", 0.5, 0.0, 0.5073], ["Ga", 0.6667, 0.3333, 0.5073], ["Ga", 0.8333, 0.6667, 0.5073], ["Ga", 0.8333, 0.1667, 0.5073], ["N", 0.1667, 0.6667, 0.493], ["N", 0.3333, 1.0, 0.493], ["N", 0.1667, 0.1667, 0.493], ["N", 0.3333, 0.5, 0.493], ["N", 0.5, 0.8333, 0.493], ["N", 0.5, 0.3333, 0.493], ["N", 0.6667, 0.6667, 0.493], ["N", 0.8333, 1.0, 0.493], ["N", 0.6667, 0.1667, 0.493], ["N", 0.8333, 0.5, 0.493], ["N", 0.0, 0.8333, 0.493], ["N", 1.0, 0.3333, 0.493], ["Ga", 0.1667, 0.6667, 0.4496], ["Ga", 0.3333, 1.0, 0.4496], ["Ga", 0.1667, 0.1667, 0.4496], ["Ga", 0.3333, 0.5, 0.4496], ["Ga", 0.5, 0.8333, 0.4496], ["Ga", 0.5, 0.3333, 0.4496], ["Ga", 0.6667, 0.6667, 0.4496], ["Ga", 0.8333, 1.0, 0.4496], ["Ga", 0.6667, 0.1667, 0.4496], ["Ga", 0.8333, 0.5, 0.4496], ["Ga", 0.0, 0.8333, 0.4496], ["Ga", 1.0, 0.3333, 0.4496], ["N", 0.0, 0.5, 0.4354], ["N", 0.1667, 0.8333, 0.4354], ["N", 0.0, 0.0, 0.4354], ["N", 0.1667, 0.3333, 0.4354], ["N", 0.3333, 0.6667, 0.4354], ["N", 0.3333, 0.1667, 0.4354], ["N", 0.5, 0.5, 0.4354], ["N", 0.6667, 0.8333, 0.4354], ["N", 0.5, 0.0, 0.4354], ["N", 0.6667, 0.3333, 0.4354], ["N", 0.8333, 0.6667, 0.4354], ["N", 0.8333, 0.1667, 0.4354], ["Ga", 0.0, 0.5, 0.392], ["Ga", 0.1667, 0.8333, 0.392], ["Ga", 0.0, 0.0, 0.392], ["Ga", 0.1667, 0.3333, 0.392], ["Ga", 0.3333, 0.6667, 0.392], ["Ga", 0.3333, 0.1667, 0.392], ["Ga", 0.5, 0.5, 0.392], ["Ga", 0.6667, 0.8333, 0.392], ["Ga", 0.5, 0.0, 0.392], ["Ga", 0.6667, 0.3333, 0.392], ["Ga", 0.8333, 0.6667, 0.392], ["Ga", 0.8333, 0.1667, 0.392], ["N", 0.1667, 0.6667, 0.3778], ["N", 0.3333, 1.0, 0.3778], ["N", 0.1667, 0.1667, 0.3778], ["N", 0.3333, 0.5, 0.3778], ["N", 0.5, 0.8333, 0.3778], ["N", 0.5, 0.3333, 0.3778], ["N", 0.6667, 0.6667, 0.3778], ["N", 0.8333, 1.0, 0.3778], ["N", 0.6667, 0.1667, 0.3778], ["N", 0.8333, 0.5, 0.3778], ["N", 0.0, 0.8333, 0.3778], ["N", 1.0, 0.3333, 0.3778], ["H", 0.3333, 1.0, 0.3552], ["H", 0.1667, 0.1667, 0.3552], ["H", 0.3333, 0.5, 0.3552], ["H", 0.5, 0.8333, 0.3552], ["H", 0.6667, 0.6667, 0.3552], ["H", 0.6667, 0.1667, 0.3552], ["H", 0.8333, 0.5, 0.3552], ["H", 0.0, 0.8333, 0.3552], ["H", 1.0, 0.3333, 0.3552], ["Ga", 0.9963, 0.5037, 0.0006], ["Ga", 0.164, 0.83, 0.0014], ["Ga", 0.9921, 0.9951, 0.9996], ["Ga", 0.1633, 0.3313, 0.0028], ["Ga", 0.3317, 0.6666, 0.0013], ["Ga", 0.3279, 0.1634, 0.0004], ["Ga", 0.499, 0.4964, 0.0006], ["Ga", 0.6619, 0.8271, 0.001], ["Ga", 0.4993, 0.0022, 0.9995], ["Ga", 0.6666, 0.3372, 0.9992], ["Ga", 0.8312, 0.6662, 0.9982], ["Ga", 0.8261, 0.166, 0.9981], ["N", 0.1653, 0.664, 0.0152], ["N", 0.333, 0.9994, 0.0145], ["N", 0.1597, 0.1617, 0.0144], ["N", 0.3314, 0.4989, 0.015], ["N", 0.4987, 0.8354, 0.0142], ["N", 0.4962, 0.3283, 0.0142], ["N", 0.6655, 0.6631, 0.0146], ["N", 0.8282, 1.0, 0.0133], ["N", 0.6637, 0.1682, 0.0137], ["N", 0.8306, 0.5027, 0.0145], ["N", 0.9964, 0.8324, 0.0139], ["N", 0.9945, 0.3324, 0.0137], ["Ga", 0.1665, 0.666, 0.058], ["Ga", 0.334, 0.0002, 0.0575], ["Ga", 0.1657, 0.1654, 0.0577], ["Ga", 0.3336, 0.5002, 0.0579], ["Ga", 0.5, 0.8342, 0.0575], ["Ga", 0.4998, 0.3325, 0.0573], ["Ga", 0.6671, 0.6659, 0.0575], ["Ga", 0.8329, 0.0007, 0.057], ["Ga", 0.6664, 0.1671, 0.057], ["Ga", 0.8327, 0.5008, 0.0574], ["Ga", 0.9989, 0.8329, 0.0572], ["Ga", 0.9985, 0.3331, 0.0572], ["N", 0.0, 0.5, 0.0718], ["N", 0.1667, 0.8333, 0.0718], ["N", 0.0, 0.0, 0.0718], ["N", 0.1667, 0.3333, 0.0718], ["N", 0.3333, 0.6667, 0.0718], ["N", 0.3333, 0.1667, 0.0718], ["N", 0.5, 0.5, 0.0718], ["N", 0.6667, 0.8333, 0.0718], ["N", 0.5, 0.0, 0.0718], ["N", 0.6667, 0.3333, 0.0718], ["N", 0.8333, 0.6667, 0.0718], ["N", 0.8333, 0.1667, 0.0718], ["Ga", 0.0, 0.5, 0.1152], ["Ga", 0.1667, 0.8333, 0.1152], ["Ga", 0.0, 0.0, 0.1152], ["Ga", 0.1667, 0.3333, 0.1152], ["Ga", 0.3333, 0.6667, 0.1152], ["Ga", 0.3333, 0.1667, 0.1152], ["Ga", 0.5, 0.5, 0.1152], ["Ga", 0.6667, 0.8333, 0.1152], ["Ga", 0.5, 0.0, 0.1152], ["Ga", 0.6667, 0.3333, 0.1152], ["Ga", 0.8333, 0.6667, 0.1152], ["Ga", 0.8333, 0.1667, 0.1152], ["N", 0.1667, 0.6667, 0.1294], ["N", 0.3333, 1.0, 0.1294], ["N", 0.1667, 0.1667, 0.1294], ["N", 0.3333, 0.5, 0.1294], ["N", 0.5, 0.8333, 0.1294], ["N", 0.5, 0.3333, 0.1294], ["N", 0.6667, 0.6667, 0.1294], ["N", 0.8333, 1.0, 0.1294], ["N", 0.6667, 0.1667, 0.1294], ["N", 0.8333, 0.5, 0.1294], ["N", 0.0, 0.8333, 0.1294], ["N", 1.0, 0.3333, 0.1294], ["Ga", 0.1667, 0.6667, 0.1729], ["Ga", 0.3333, 1.0, 0.1729], ["Ga", 0.1667, 0.1667, 0.1729], ["Ga", 0.3333, 0.5, 0.1729], ["Ga", 0.5, 0.8333, 0.1729], ["Ga", 0.5, 0.3333, 0.1729], ["Ga", 0.6667, 0.6667, 0.1729], ["Ga", 0.8333, 1.0, 0.1729], ["Ga", 0.6667, 0.1667, 0.1729], ["Ga", 0.8333, 0.5, 0.1729], ["Ga", 0.0, 0.8333, 0.1729], ["Ga", 1.0, 0.3333, 0.1729], ["N", 0.0, 0.5, 0.1871], ["N", 0.1667, 0.8333, 0.1871], ["N", 0.0, 0.0, 0.1871], ["N", 0.1667, 0.3333, 0.1871], ["N", 0.3333, 0.6667, 0.1871], ["N", 0.3333, 0.1667, 0.1871], ["N", 0.5, 0.5, 0.1871], ["N", 0.6667, 0.8333, 0.1871], ["N", 0.5, 0.0, 0.1871], ["N", 0.6667, 0.3333, 0.1871], ["N", 0.8333, 0.6667, 0.1871], ["N", 0.8333, 0.1667, 0.1871], ["Ga", 0.0, 0.5, 0.2305], ["Ga", 0.1667, 0.8333, 0.2305], ["Ga", 0.0, 0.0, 0.2305], ["Ga", 0.1667, 0.3333, 0.2305], ["Ga", 0.3333, 0.6667, 0.2305], ["Ga", 0.3333, 0.1667, 0.2305], ["Ga", 0.5, 0.5, 0.2305], ["Ga", 0.6667, 0.8333, 0.2305], ["Ga", 0.5, 0.0, 0.2305], ["Ga", 0.6667, 0.3333, 0.2305], ["Ga", 0.8333, 0.6667, 0.2305], ["Ga", 0.8333, 0.1667, 0.2305], ["N", 0.1667, 0.6667, 0.2447], ["N", 0.3333, 1.0, 0.2447], ["N", 0.1667, 0.1667, 0.2447], ["N", 0.3333, 0.5, 0.2447], ["N", 0.5, 0.8333, 0.2447], ["N", 0.5, 0.3333, 0.2447], ["N", 0.6667, 0.6667, 0.2447], ["N", 0.8333, 1.0, 0.2447], ["N", 0.6667, 0.1667, 0.2447], ["N", 0.8333, 0.5, 0.2447], ["N", 0.0, 0.8333, 0.2447], ["N", 1.0, 0.3333, 0.2447], ["H", 0.3333, 1.0, 0.2673], ["H", 0.1667, 0.1667, 0.2673], ["H", 0.3333, 0.5, 0.2673], ["H", 0.5, 0.8333, 0.2673], ["H", 0.6667, 0.6667, 0.2673], ["H", 0.6667, 0.1667, 0.2673], ["H", 0.8333, 0.5, 0.2673], ["H", 0.0, 0.8333, 0.2673], ["H", 1.0, 0.3333, 0.2673], ["Hf", 0.1358, 0.1327, 0.9331], ["O", 0.4967, 0.8484, 0.8635], ["O", 0.6012, 0.217, 0.7099], ["O", 0.3076, 0.7805, 0.7788], ["Hf", 0.5067, 0.8317, 0.9331], ["O", 0.5039, 0.501, 0.6631], ["O", 0.3857, 0.1787, 0.6684], ["O", 0.864, 0.7687, 0.6946], ["Hf", 0.2915, 0.9645, 0.9348], ["Hf", 0.8191, 0.3365, 0.6866], ["Hf", 0.456, 0.6444, 0.8635], ["O", 0.0935, 0.9325, 0.7393], ["O", 0.8836, 0.3985, 0.7826], ["Hf", 0.6475, 0.6291, 0.7851], ["Hf", 0.54, 0.3805, 0.695], ["O", 0.1029, 0.3556, 0.8044], ["O", 0.751, 0.6147, 0.8198], ["O", 0.4058, 0.1629, 0.8542], ["Hf", 0.507, 0.6752, 0.6896], ["O", 0.2385, 0.8832, 0.856], ["O", 0.9902, 0.0357, 0.6615], ["O", 0.4659, 0.6528, 0.9096], ["O", 0.1688, 0.1916, 0.8525], ["O", 0.0274, 0.6358, 0.9027], ["Hf", 0.728, 0.3459, 0.7523], ["O", 0.891, 0.9326, 0.89], ["O", 0.6582, 0.1127, 0.888], ["O", 0.8178, 0.1891, 0.9572], ["O", 0.6835, 0.3721, 0.6614], ["O", 0.6505, 0.8033, 0.9606], ["O", 0.8343, 0.6777, 0.9569], ["O", 0.6972, 0.9322, 0.9153], ["Hf", 0.1951, 0.6688, 0.6878], ["O", 0.1537, 0.2573, 0.7458], ["O", 0.6469, 0.3941, 0.9025], ["O", 0.8932, 0.1178, 0.7817], ["O", 0.5328, 0.5418, 0.7169], ["O", 0.7713, 0.7571, 0.7513], ["O", 0.1576, 0.326, 0.9612], ["Hf", 0.3334, 0.445, 0.7389], ["O", 0.3815, 0.2816, 0.7265], ["Hf", 0.1967, 0.8185, 0.7491], ["Hf", 0.6546, 0.2164, 0.9276], ["Hf", 0.2486, 0.5833, 0.7993], ["O", 0.3618, 0.0314, 0.7424], ["O", 0.2349, 0.5547, 0.8585], ["O", 0.2842, 0.1259, 0.9605], ["Hf", 0.1269, 0.6765, 0.8645], ["O", 0.7981, 0.6794, 0.9013], ["O", 0.6669, 0.8172, 0.6605], ["O", 0.3542, 0.677, 0.66], ["Hf", 0.6084, 0.8922, 0.8228], ["O", 0.44, 0.5158, 0.776], ["O", 0.3108, 0.569, 0.7081], ["Hf", 0.0092, 0.3086, 0.7621], ["O", 0.8506, 0.3555, 0.9121], ["O", 0.8884, 0.047, 0.7246], ["O", 0.1766, 0.8212, 0.9621], ["Hf", 0.9948, 0.3552, 0.938], ["O", 0.4532, 0.1378, 0.9097], ["Hf", 0.8446, 0.7665, 0.8581], ["Hf", 0.8296, 0.0808, 0.8838], ["O", 0.1875, 0.5033, 0.7582], ["O", 0.9666, 0.9843, 0.9573], ["O", 0.711, 0.8267, 0.7959], ["O", 0.7971, 0.0277, 0.8406], ["O", 0.0069, 0.7146, 0.7727], ["O", 0.1842, 0.8126, 0.6629], ["O", 0.7522, 0.4766, 0.7135], ["Hf", 0.845, 0.5451, 0.9243], ["O", 0.6, 0.9608, 0.7758], ["O", 0.3673, 0.866, 0.9083], ["O", 0.0102, 0.1962, 0.9106], ["O", 0.1521, 0.1333, 0.7971], ["O", 0.8754, 0.3133, 0.7283], ["O", 0.3252, 0.8361, 0.7115], ["Hf", 0.7485, 0.9331, 0.7552], ["O", 0.17, 0.4647, 0.9127], ["O", 0.6298, 0.8372, 0.7165], ["O", 0.5183, 0.0211, 0.826], ["O", 0.6566, 0.7473, 0.8527], ["Hf", 0.4624, 0.0243, 0.7838], ["O", 0.0586, 0.6623, 0.7199], ["Hf", 0.342, 0.496, 0.9386], ["O", 0.298, 0.3091, 0.9114], ["Hf", 0.4558, 0.3069, 0.8859], ["O", 0.6812, 0.3554, 0.9587], ["O", 0.5743, 0.2249, 0.7771], ["O", 0.8232, 0.1903, 0.6637], ["Hf", 0.8818, 0.6808, 0.7311], ["O", 0.9485, 0.6558, 0.849], ["Hf", 0.8372, 0.9292, 0.6893], ["Hf", 0.9114, 0.5787, 0.8042], ["O", 0.5045, 0.0068, 0.9567], ["O", 0.4768, 0.4735, 0.961], ["Hf", 0.8082, 0.8308, 0.9305], ["O", 0.3568, 0.6668, 0.9604], ["O", 0.9955, 0.927, 0.8351], ["O", 0.4081, 0.4428, 0.8647], ["O", 0.9798, 0.2618, 0.8585], ["Hf", 0.0031, 0.1561, 0.8212], ["Hf", 0.2039, 0.0408, 0.8329], ["Hf", 0.2236, 0.1132, 0.7565], ["O", 0.4417, 0.6835, 0.818], ["Hf", 0.4548, 0.006, 0.8703], ["O", 0.0038, 0.4949, 0.6659], ["Hf", 0.1715, 0.3527, 0.8759], ["Hf", 0.4214, 0.0436, 0.6954], ["O", 0.1614, 0.9986, 0.9107], ["O", 0.985, 0.5059, 0.96], ["O", 0.27, 0.0016, 0.7931], ["O", 0.5089, 0.9997, 0.6637], ["O", 0.7457, 0.5254, 0.7676], ["O", 0.1016, 0.6083, 0.8188]]}, "definitions": "The barrier for holes is the channel's valence edge less the insulator's, and that for electrons is the insulator's conduction edge less the channel's. By our own rule, the glass's valence edge passes over one filled level for every 20 anions, which in oxides usually puts it 0.2 to 0.7 eV under the highest, and with nitrogen can put it further. Its conduction edge passes over up to as many empty levels that are spread over fewer than ten atoms.", "notes_on_the_results": {"known_limit": "Against 12 measured cases on GaN and SiC, ten of this method's conduction edges were within about 0.8 eV, as often high as low. MgO's was about 3 eV too low, and that of an oxide of Al and Ti 1.5 eV too high. So a change in the barrier for electrons between insulators was no better than predicting none. "}, "run_times": ["r²SCAN and HSE06 on the channel's crystal (4 atoms): 11 s on 16 vCPUs (Intel Xeon).", "melt, quench and vibrations of the glass with PET-MAD, 6 runs (99 atoms): 858 to 1,550 s each on 4 vCPUs (AMD EPYC, Intel Xeon).", "r²SCAN relaxation of the glass in the DFT code, 6 runs (99 atoms): 121 to 575 s each on 16 vCPUs (AMD EPYC, Intel Xeon).", "levels of the glass in the DFT code, once with HSE06 and twice with dielectric-dependent PBE0, 6 runs (99 atoms): 457 to 883 s each on 16 vCPUs (AMD EPYC, Intel Xeon).", "melt and quench of the insulator on the channel with PET-MAD, 10 runs (282 atoms): 801 to 1,648 s each on 16 vCPUs (AMD EPYC, Intel Xeon).", "r²SCAN relaxation of the stack in the DFT code, 10 runs (372 atoms): 366 to 898 s each on 16 vCPUs (AMD EPYC, Intel Xeon)."]}